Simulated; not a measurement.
{"formula": "Cu2BeSiSe4", "space_group": "I-42m", "property": "point defect", "of": {"defect": "Al on Si's site"}, "method": {"name": "HSE06 supercell at one k-point, with the atoms held where r²SCAN left them after a search in PBEsol, and corrected for its size", "program": "VASP 6.6.1, with our DFT code for the band gap and the permittivities, and pydefect 0.10.1 for the correction"}, "notes": ["Charges from +1 to −1 were calculated, in a supercell of 48 atoms whose images lie 10.1 Å apart. There, at one mean-value k-point, away from Γ, VASP relaxed eight defect structures with PBEsol, and then, with r²SCAN, the best at each charge that the defect held. A relaxation stops, often at its first step in the second functional, once it is predicted to gain under 4 meV more in the first or 8 meV in the second, and that gain is counted. One that runs out of steps may have up to 50 meV left. The size correction (after Kumagai and Oba) uses a static permittivity of 9.5 to 10.0 by axis.", "Only the nearest neighbours are listed, so longer bonds may be left out.", "A shallow level's depth isn't the hybrid's own, since the model takes its mass and permittivity from the study in r²SCAN.", "The remaining notes are on the crystal's structure and ground state.", "Another structure of this formula, one from our own calculations in space group I-4, lies 34 meV per atom below the crystal.", "r²SCAN puts Cu's and Ag's filled d levels too high, so such a compound's gap is typically 0.6 to 1.1 eV too narrow, and can close."], "caution": "Some of these results are doubtful; see the notes after them.", "structure": {"cell": {"a": 5.312, "c": 11.176}, "sites": [["Cu", "4d", 0, 0.5, 0.25], ["Be", "2a", 0, 0, 0], ["Si", "2b", 0, 0, 0.5], ["Se", "8i", 0.247, 0.247, 0.1187]], "relaxed_in": "r²SCAN", "starting_structure": "a calculated one, made by putting other elements into a structure from the Materials Project or the Crystallography Open Database and relaxing it with the learned potential PET-OMat"}, "values": {"host_band_gap_eV": 1.7, "stable_charges": [0, -1], "transition_levels": [{"charges": "0/-1", "above_valence_band_eV": 0.08, "below_conduction_band_eV": 1.62, "kind": "shallow acceptor"}]}, "ground_state": {"method": "r²SCAN", "program": "our DFT code", "energy_above_hull_meV_per_atom": 37, "magnetic_order": "none"}, "notes_on_the_results": {"notes": ["VASP then ran HSE06 on two of the defect's structures and on the perfect cell, with the atoms held. Those are the states that were stable in r²SCAN or might become so, and the hybrid hasn't tested any other charge. The valence-band top is the perfect cell's highest level, moved by r²SCAN's step from its k-point to the true top, and the gap of 1.7 eV is HSE06's by our DFT code.", "As the Fermi level rises through the gap, the defect's charge goes from 0 to −1. (0/−1) is shallow: no deeper state of its hole was found, and a hydrogen-like model with a calculated band mass of 0.59 free-electron masses binds it by roughly 0.083 eV. No positive state was found to be stable in the gap.", "Counting from the valence-band top, the study from r²SCAN's energies, in the same gap, has (0/−1) shallow, about 0.083 eV from the valence-band top by a hydrogen-like model.", "At a charge of −1, it has 4 Se at 2.39 Å, where Si had 4 Se at 2.32 Å.", "In HSE06 some of the charge is in a band at a charge of 0, so that state is left out.", "These further numbers aren't settled. A state at a charge of 0 isn't counted, since some of the charge is in a band. If it is counted, then by HSE06's own states, at 0 and −1, (0/−1) lies 0.26 eV above the valence-band top. The energy of so spread a hole depends on the cell. At its one k-point, the perfect crystal's highest filled level lies 0.11 eV below the valence-band top, and the hole gains up to 0.14 eV by exchange with itself."], "on_the_method": {"known_error": "Only two deep acceptors' levels were checked, which were 0.06 and 0.13 eV deeper than measured."}}, "run_times": {"this_property": ["Our DFT code, r²SCAN single point (8 atoms, 75 k-points): 9 s on 4 vCPUs (AMD EPYC).", "Our DFT code, HSE06 single point with band energies (8 atoms, 5×5×5 k-mesh, bands at 5 k-points): 1.8 min on 16 vCPUs (AMD EPYC).", "Our DFT code, r²SCAN single point with band energies (8 atoms, 147 k-points, bands at 4 k-points): 9 s on 4 vCPUs (AMD EPYC).", "Our DFT code, r²SCAN DFPT Γ-point phonons, permittivity and Born charges with their ground state (8 atoms, 147 k-points, 9×9×9 k-mesh for the density and further k-points of its own for the field's response): 55 s on 16 vCPUs (AMD EPYC).", "pydefect, finite-size charge corrections, 8 runs: 2 s each on 4 vCPUs, summing to 16 s.", "Its runs, timed or not, include those on the perfect crystal, and the semilocal search for the defect's structures."]}}